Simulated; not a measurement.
{"formula": "Bi2SeS2", "space_group": "Immm", "property": "phonon spectrum", "method": {"name": "harmonic phonons by finite displacements in r²SCAN+rVV10", "program": "Our DFT code for the forces and phonopy 4.13 for the dynamical matrices, with our own scripts for the force constants, their interpolation and the sums", "known_error": "In our tests of r²SCAN, 11 of 136 crystals with a measured structure had an imaginary mode, and in 7 crystals whose lowest mode was at 20i to 73i cm⁻¹, VASP's lay within 9 cm⁻¹ of it. Those tests had phonopy's usual interpolation, and not this one, which hasn't been tested against measurement. It's least sure for the softest sound waves, which it can make too stiff or too soft, above all in layers, chains or molecules."}, "notes": ["The LO–TO splitting is from Born charges and ε∞ found by perturbation theory in our DFT code with r²SCAN.", "The optical frequencies at Γ are without the shift of the longitudinal modes.", "The zone's boundary is listed only where a wave doubles the cell.", "A negative frequency is an imaginary one.", "Wavevectors q are in the reciprocal axes of the conventional cell.", "The vibrations are calculated without spin–orbit coupling, which can shift them with such heavy atoms.", "The remaining notes are on the crystal's structure and ground state.", "The ground state's two gaps alone don't show whether spin–orbit coupling has inverted the bands.", "Without spin–orbit coupling, the gap in r²SCAN+rVV10 of a compound of Pb, Bi or Po can be far wider than the real one, as it is in PbTe and Bi₂Te₃.", "With spin–orbit coupling a gap in r²SCAN+rVV10 is usually too narrow, unless the bands are inverted, so it needn't be nearer the real one than the gap without."], "caution": "Some of these results are doubtful; see the notes after them.", "structure": {"cell": {"a": 4.084, "b": 5.56, "c": 12.974}, "sites": [["Bi", "4i", 0, 0, 0.1607], ["Se", "2b", 0, 0.5, 0.5], ["S", "4j", 0.5, 0, 0.3082]], "relaxed_in": "r²SCAN+rVV10", "starting_structure": "a calculated one from the Open Quantum Materials Database"}, "values": {"has_imaginary_modes": null, "highest_frequency_cm-1": 284, "optical_frequencies_at_gamma_cm-1": [-7, 24, 49, 54, 68, 102, 125, 172, 177, 200, 214, 215], "highest_longitudinal_frequency_at_gamma_cm-1": 263, "frequencies_at_zone_boundary_cm-1": {"q = (0, 0, 1)": [-2, 10, 22, 42, 46, 50, 76, 77, 82, 157, 179, 184, 200, 201, 240], "q = (1/2, 1/2, 0)": [6, 41, 51, 59, 81, 91, 96, 116, 135, 183, 186, 188, 190, 276, 277], "q = (0, 1/2, 1/2)": [11, 31, 33, 55, 63, 75, 82, 111, 151, 174, 180, 204, 218, 276, 283], "q = (1/2, 0, 1/2)": [11, 29, 34, 41, 55, 68, 88, 103, 132, 157, 163, 184, 189, 194, 200]}, "dispersion_cm-1": {"(ζ, 0, 0)": {"ζ = 0": [-7, 0, 0, 0, 49, 54, 68, 102, 125, 163, 177, 201, 214, 215, 222], "ζ = 1/4*": [7, 29, 37, 42, 65, 67, 86, 106, 110, 136, 184, 189, 189, 208, 213], "ζ = 1/2*": [12, 30, 41, 42, 53, 73, 95, 108, 132, 158, 162, 166, 185, 195, 211], "ζ = 3/4*": [7, 26, 35, 44, 47, 81, 91, 95, 111, 119, 180, 192, 194, 202, 208], "ζ = 1": [-2, 10, 22, 42, 46, 50, 76, 77, 82, 157, 179, 184, 200, 201, 240]}, "(0, ζ, 0)": {"ζ = 0": [0, 0, 0, 9, 25, 49, 54, 102, 125, 172, 177, 201, 214, 215, 263], "ζ = 1/4*": [17, 18, 21, 55, 67, 69, 72, 104, 132, 163, 181, 211, 212, 245, 276], "ζ = 1/2*": [22, 28, 30, 54, 79, 90, 101, 105, 139, 148, 196, 210, 212, 277, 283], "ζ = 3/4*": [17, 31, 32, 48, 62, 76, 91, 99, 144, 148, 185, 201, 213, 230, 251], "ζ = 1": [-2, 10, 22, 42, 46, 50, 76, 77, 82, 157, 179, 184, 200, 201, 240]}, "(0, 0, ζ)": {"ζ = 0": [-7, 0, 0, 0, 25, 49, 54, 68, 102, 172, 177, 184, 201, 214, 236], "ζ = 1/4*": [-7, -5, 6, 17, 35, 47, 57, 71, 99, 153, 184, 190, 200, 213, 236], "ζ = 1/3*": [-7, -7, 8, 22, 41, 46, 62, 72, 97, 145, 184, 193, 200, 212, 237], "ζ = 1/2": [-4, 6, 17, 31, 45, 45, 62, 73, 94, 164, 179, 184, 200, 208, 238], "ζ = 3/4*": [-5, 10, 22, 42, 45, 45, 76, 86, 91, 130, 184, 191, 200, 204, 239], "ζ = 1": [-2, 10, 22, 42, 46, 50, 76, 77, 82, 157, 179, 184, 200, 201, 240]}}, "density_of_states": {"bin_width_cm-1": 20, "percent_of_modes": [7, 8, 15, 6, 12, 7, 5, 2, 5, 15, 8, 2, 2, 4, 0], "percent_imaginary": 0.1}, "mean_frequency_cm-1": null, "zero_point_energy_meV_per_atom": null, "vibrational_entropy_J_per_K_mol_atoms": null, "isochoric_heat_capacity_J_per_K_mol_atoms": null}, "ground_state": {"method": "r²SCAN+rVV10", "program": "our DFT code", "energy_above_hull_meV_per_atom": 81, "magnetic_order": "none"}, "notes_on_the_results": {"notes": ["The force constants are from frozen waves at 10 distinct wavevectors, on a superlattice that is at least 11 Å across. One more wave was calculated, where the interpolation was imaginary.", "For the interpolation, each force constant, apart from the dipoles' part, which is summed by Ewald's method, is shared among its pair's periodic images, with weights that fall as the seventh power of their distance, and the shares are then adjusted to meet Born and Huang's conditions of rotational invariance and zero stress. That leaves the modes at the superlattice's own wavevectors as they were calculated.", "Calculated apart, the lowest mode is 4i cm⁻¹ at q = (0, 0, 1/2), where the interpolation gives 7i.", "It isn't settled whether any mode is imaginary. The lowest calculated mode is 7i cm⁻¹ at Γ. That mode's stiffness is within the calculation's noise of zero. It has 83% of its kinetic energy on Se, and moves the atoms mostly along b. Se moves furthest.", "The sums over the modes don't count as values, since they need every mode to be real, which is in doubt. With every imaginary mode taken as a real one of the same size, the sums over the zone give a mean frequency of 122 cm⁻¹, a zero-point energy of 22.7 meV per atom, and at 298 K an entropy of 45.4 and a heat capacity of 24.0 J/(K·mol of atoms).", "The dispersion's lines are in the reciprocal axes of the conventional cell, and run from Γ up to the wave that doubles the primitive cell. A point with * is interpolated, which is least sure for the lowest branches, and can make a real mode imaginary, or an imaginary one real. At ζ = 0 the longitudinal modes have their shift for that direction. Here the interpolation may well make the lowest modes too soft.", "The remaining notes are on the crystal's structure and ground state.", "The crystal's relaxation began in space group Pnnm with 10 atoms in the primitive cell, and ended within 0.03 Å of the higher symmetry of space group Immm.", "Another structure of this formula, one built by analogy with a form of Bi₂Te₂Se, in space group R-3m, lies 39 meV per atom below the crystal."]}, "run_times": {"this_property": ["Our DFT code, r²SCAN+rVV10 single point, 8 runs (5 atoms): from 9 s (160 k-points) to 23 s (192 k-points) on 4 vCPUs (AMD EPYC), summing to 2.5 min.", "Our DFT code, r²SCAN+rVV10 single point, 45 runs: from 7 s (10 atoms, 96 k-points) to 47 s (30 atoms, 32 k-points) on 16 vCPUs (AMD EPYC), summing to 17 min.", "Our DFT code, r²SCAN DFPT permittivity and Born charges with their ground state (5 atoms, 160 k-points, 1,960-point k-mesh for the density and further k-points of its own for the field's response): 60 s on 16 vCPUs (AMD EPYC).", "phonopy, phonon spectrum and thermal properties from given force constants (5 atoms): 3 s on 4 vCPUs (AMD EPYC).", "phonopy, phonon spectrum and thermal properties from given force constants (5 atoms): 9 s on 1 vCPU (Intel Xeon).", "phonopy, phonon density of states from given force constants (5 atoms): 4 s on 1 vCPU (Intel Xeon).", "phonopy, phonon dispersion from given force constants (5 atoms): 1 s on 1 vCPU (Intel Xeon).", "Together these used 4.9 vCPU-hours."]}}